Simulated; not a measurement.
{"formula": "La5Ir2AuIn2", "space_group": "P4/mbm", "property": "optical response and colour of a metal", "method": {"name": "r²SCAN", "program": "dft", "known_error": "In our tests on 21 metals, its reflectance near 633 nm missed the measured one by 4 percentage points in the median, but by 19 to 28 in copper, TiN and AuAl₂, and in an earlier test by 38 in VN."}, "notes": ["The spectrum is that of independent particles, without local fields or spin–orbit coupling. The free electrons' damping isn't calculated, but taken as 0.1 eV. The transitions between bands are smeared by 0.1 eV, and their lifetimes, which would smooth peaks and dips, are left out.", "A reflectance is a flat surface's at normal incidence, and the colour is that of its mirror reflection in daylight. They and ε are means over polarisations. The film is free-standing and has that mean ε, and the sunlight is AM1.5G. The sphere is far smaller than the wavelength, and a value for a range is a mean over photon energy.", "r²SCAN misplaces the f levels of La, so the transitions from or to them are unreliable.", "The lowest plasmon is taken as the first energy at which ε₁ rises through zero with an ε₂ under 2, or under 5 if that zero is sharp. The strongest peak of energy loss can lie far higher. Over 8 eV ε₁ often grazes zero, so the plasmon can be many eV wide, and another zero could have counted. Its energy hasn't been tested against measurement."], "values": {"unscreened_plasma_energy_of_free_electrons_eV": 2.54, "least_unscreened_plasma_energy_over_polarisations_eV": 1.93, "polarisation_of_plasmon_and_onset": "along c", "lowest_plasmon_eV": 11.78, "interband_onset_eV": null, "reflectance_percent": {"450 nm": 48, "550 nm": 50, "633 nm": 54, "650 nm": 55}, "permittivity_at_633_nm": {"ε1": -2.5, "ε2": 16}, "interband_ε2": {"0.5 eV": 91, "0.75 eV": 51, "1 eV": 40, "1.25 eV": 28, "1.5 eV": 26, "2 eV": 16, "3 eV": 14, "5 eV": 7.5}, "plasmonic_quality_−ε1/ε2_at_633_nm": 0.16, "colour_CIELAB": {"L*": 76, "a*": 2, "b*": 3, "C*": 4}, "sunlight_absorbed_by_an_opaque_piece_percent": 42, "daylight_through_a_10_nm_film_percent": 29, "width_of_hyperbolic_range_eV": 0.0, "absorption_of_a_small_sphere_in_water_um2_per_um3": {"400 to 700 nm": 17, "700 to 1350 nm": 5.4}, "mean_interband_ε2_from_800_to_2500_nm": 43}, "structure": {"cell": {"a": 12.187, "c": 3.831}, "sites": [["La", "2c", 0, 0.5, 0.5], ["La", "8j", 0.0686, 0.2051, 0.5], ["Ir", "4g", 0.3594, 0.8594, 0], ["Au", "2a", 0, 0, 0], ["In", "4g", 0.183, 0.683, 0]], "relaxed_in": "r²SCAN", "starting_structure": "a calculated one from the Alexandria database"}, "ground_state": {"method": "r²SCAN", "program": "dft", "energy_above_hull_meV_per_atom": 59, "magnetic_order": "none"}, "notes_on_the_results": {"notes": ["The free electrons' plasma energy is 2.54 eV (1.9 across c and 3.4 along c). The plasmon is given for light polarised along c, where the crystal conducts best. That polarisation's ε₁ first rises through zero at 1.26 eV, but with an ε₂ of 25 that is too damped to count as a plasmon. The lowest zero that is sharp, or has little loss, is the plasmon at 11.78 eV.", "For light polarised along c, the ε₂ of the transitions between bands is already over 1 at 0.3 eV, the lowest energy that is looked at, so no onset is given. A clear window, in which it stays under 1 just above the plasmon, is looked for only where the plasmon lies under 5 eV.", "The absorption of a small sphere of it in water has no strong, clear peak between 0.5 and 5 eV, but rises to 71 μm² per μm³ by 5 eV. The sphere's plasmon needs ε₁ near −3.5 and a small ε₂.", "From 2.29 eV to 2.99 eV, ε₁ is negative for one polarisation and positive for another, and that is the widest of several such stretches. But to count as hyperbolic it has to be larger in size than ε₂ in both, and no such range is 0.05 eV wide. Within that stretch it comes nearest at 2.68 eV, where ε is −0.86 + 13i across c and 2.7 + 15i along c."]}, "run_times": {"this_property": ["r²SCAN single point with independent-particle optics (20 atoms, 108 k-points, 430 bands, k·p interpolation between the k-points): 8.0 min on 4 vCPUs (AMD EPYC)."]}}